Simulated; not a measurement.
{"formula": "Cs3AuGe4", "space_group": "Pmmn", "property": "electric field gradients and quadrupole couplings", "method": {"name": "r²SCAN", "program": "dft", "known_error": "These runs use's own PAW data, which differ from the ground state's."}, "notes": ["The gradients are for atoms at rest. Vzz is the tensor's principal value of largest size. A coupling is the size of eQVzz/h, for the isotope's tabulated quadrupole moment Q (Stone, IAEA, INDC(NDS)-0833, 2021). A site's number counts its element's sites in the structure's order.", "Spin–orbit coupling is left out, which can move the gradients at and beside Au. In our tests it moved some heavy elements' by next to nothing, and Bi's in Bi₂Se₃ by over half.", "The remaining notes are on the crystal's structure and ground state.", "In an intermetallic compound, boride, carbide or silicide of a transition metal, the gap in r²SCAN can be too wide as well as too narrow.", "With spin–orbit coupling a gap in r²SCAN is usually too narrow, so it needn't be nearer the real one than the gap without."], "values": {"sites": {"Cs1": {"Vzz_1e21_V_per_m2": 14.6, "asymmetry": 0.74, "isotope": "133Cs", "quadrupole_coupling_size_MHz": 1.21, "highest_NQR_line_MHz": 0.245}, "Cs2": {"Vzz_1e21_V_per_m2": -8.24, "asymmetry": 0.15, "isotope": "133Cs", "quadrupole_coupling_size_MHz": 0.684, "highest_NQR_line_MHz": 0.146}, "Au": {"Vzz_1e21_V_per_m2": -46.4, "asymmetry": 0.09, "Vzz_axis": "along c", "isotope": "197Au", "quadrupole_coupling_size_MHz": 614, "highest_NQR_line_MHz": 307}, "Ge1": {"Vzz_1e21_V_per_m2": 5.22, "asymmetry": 0.17, "isotope": "73Ge", "quadrupole_coupling_size_MHz": 24.7, "highest_NQR_line_MHz": 4.11}, "Ge2": {"Vzz_1e21_V_per_m2": 4.4, "asymmetry": 0.01, "isotope": "73Ge", "quadrupole_coupling_size_MHz": 20.9, "highest_NQR_line_MHz": 3.48}}}, "structure": {"origin_choice": 2, "cell": {"a": 7.268, "b": 13.158, "c": 6.162}, "sites": [["Cs", "2a", 0.25, 0.25, 0.0675], ["Cs", "4e", 0.25, 0.0159, 0.6572], ["Au", "2b", 0.25, 0.75, 0.8027], ["Ge", "4e", 0.25, 0.6461, 0.1658], ["Ge", "4f", 0.5636, 0.25, 0.564]], "relaxed_in": "r²SCAN", "starting_structure": "a measured one from the Crystallography Open Database"}, "ground_state": {"method": "r²SCAN", "program": "dft", "energy_above_hull_meV_per_atom": 0, "magnetic_order": "none"}, "notes_on_the_results": {"notes": ["By Löwdin's projections in the DFT code, Au's d orbitals hold 9.63 electrons, and dxy + dx²−y² − (dxz + dyz)/2 − dz² is +0.12, with z along the axis of Vzz. These counts move charge from anions to cations, so they compare only between sites with like neighbours, and to about 0.03 electron. A positive imbalance makes Vzz more positive, but uneven p orbitals, which aren't counted, often outweigh it.", "The gradient at Au is less sure than the known error says. Those of linear gold(I) were 11 to 38% too small, and those of square-planar gold(III) up to 1.9 mm/s off, most of all where the measured one is near zero."]}, "run_times": {"this_property": ["r²SCAN single point with electric field gradients (16 atoms, 64 k-points): 60 s on 4 vCPUs (Intel Xeon).", "r²SCAN single point (16 atoms, 64 k-points): 59 s on 4 vCPUs (AMD EPYC).", "Together these used 7.9 vCPU-minutes."]}}